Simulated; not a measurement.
{"formula": "LiO2", "space_group": "Immm", "property": "band gap", "method": {"name": "HSE06, without phonons or spin–orbit coupling, but for the values that name the coupling", "program": "dft"}, "notes": ["HSE06's band edges were sought on its k-mesh, at points where the ground state's bands lie at or near their edges, and where its own levels pointed to a narrower gap. So a place that symmetry doesn't fix is usually taken from those bands, and is only rough.", "The change that spin–orbit coupling makes to the gap is from HSE06 made self-consistent with it.", "Coordinates of k are in the reciprocal axes of the conventional cell."], "caution": "The crystal's structure or ground state is in some doubt; see the notes after the results.", "values": {"band_gap_eV": 0.16, "gap_type": "indirect", "valence_top_at": "Γ", "conduction_bottom_at": "zone-boundary point k = (0.5, 0.5, 0)", "least_direct_gap_eV": 1.17, "least_direct_gap_at": "near k = (0.08, 0.48, 0)", "band_gap_with_spin_orbit_eV": 0.16, "least_direct_gap_with_spin_orbit_eV": 1.17}, "structure": {"cell": {"a": 3.803, "b": 4.904, "c": 5.811}, "sites": [["Li", "4i", 0, 0, 0.2339], ["O", "8n", 0.3253, 0.2318, 0]], "relaxed_in": "r²SCAN", "starting_structure": "a calculated one from the Alexandria database"}, "ground_state": {"method": "r²SCAN", "program": "dft", "energy_above_hull_meV_per_atom": 121, "band_gap_eV": 0.0, "magnetic_order": "none"}, "notes_on_the_results": {"notes": ["The remaining notes are on the crystal's structure and ground state.", "Another structure of this formula, one from the Materials Project in space group Pnnm, lies 80 meV per atom below the crystal."], "on_the_method": {"known_error": "In our tests on 27 semiconductors to which it gave under 1 eV, HSE06 missed the measured gap by 0.2 eV on average."}}, "run_times": {"this_property": ["HSE06 single point with band energies (6 atoms, 7×7×7 k-mesh, bands at 6 k-points): 12 s on 16 vCPUs (AMD EPYC).", "r²SCAN+SOC single point with band energies (6 atoms, 576 k-points, with a search for the band edges over many further k-points): 6 s on 16 vCPUs (AMD EPYC).", "HSE06+SOC single point with band energies (6 atoms, 7×7×7 k-mesh, bands at 2 k-points): 49 s on 16 vCPUs (AMD EPYC).", "Together these used 18 vCPU-minutes."]}}